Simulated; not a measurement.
{"formula": "C10H6Cl6N2Zn", "space_group": "P-4b2", "property": "band gap", "method": {"name": "HSE06, without phonons or spin–orbit coupling, but for the values that name the coupling", "program": "dft", "known_error": "In our tests on ten ionic halides to which it gave 4 to 6 eV, HSE06 was 1.1 to 2.6 eV narrower than the measured band gap."}, "structure": {"cell": {"a": 13.631, "c": 3.608}, "sites": [["Zn", "2c", 0, 0.5, 0], ["C", "4g", 0.2429, 0.7429, 0], ["C", "8i", 0.0908, 0.2957, 0.1033], ["C", "8i", 0.1618, 0.2228, 0.1107], ["N", "4g", 0.3873, 0.8873, 0], ["H", "4g", 0.1868, 0.6868, 0], ["H", "8i", 0.0159, 0.2812, 0.1857], ["Cl", "4h", 0.0876, 0.5876, 0.5], ["Cl", "8i", 0.1067, 0.8694, 0.7393]], "relaxed_in": "r²SCAN+rVV10", "starting_structure": "a measured one from the Crystallography Open Database"}, "values": {"band_gap_eV": 4.34, "gap_type": "indirect", "valence_top_at": "M", "conduction_bottom_at": "Z", "least_direct_gap_eV": 4.53, "least_direct_gap_at": "Z", "band_gap_with_spin_orbit_eV": 4.33}, "ground_state": {"method": "r²SCAN+rVV10", "program": "dft", "energy_above_hull_meV_per_atom": 228, "band_gap_eV": 3.4, "magnetic_order": "none"}, "notes_on_the_results": {"notes": ["The gap with spin–orbit coupling is HSE06's, less the 0.01 eV that the coupling takes from the gap in r²SCAN on this structure."]}, "run_times": {"this_property": ["HSE06 single point with band energies (50 atoms, 10 k-points, bands at 4 k-points): 50 s on 32 vCPUs (AMD EPYC).", "r²SCAN single point (50 atoms, 16 k-points): 28 s on 4 vCPUs (AMD EPYC).", "r²SCAN single point (50 atoms, 56 k-points): 14 s on 16 vCPUs (AMD EPYC).", "r²SCAN single point with band energies, 2 runs (50 atoms, 16 k-points): 27 s (bands at 22 k-points) and 39 s (bands at 50 k-points) on 16 vCPUs (AMD EPYC).", "r²SCAN+SOC single point with band energies (50 atoms, 16 k-points, with a search for the band edges over many further k-points): 2.9 min on 16 vCPUs (AMD EPYC).", "Together these used 95 vCPU-minutes.", "Of these, the runs added for a study of the band edges with spin–orbit coupling (methods run: r²SCAN, r²SCAN+SOC) used 69 vCPU-minutes.", "A calculation may also rest on runs that weren't added for it."]}}